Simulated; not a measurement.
{"formula": "AgGaSn", "space_group": "Cm", "property": "relaxed structure and formation energy", "method": {"name": "r²SCAN", "program": "dft", "known_error": "On alloys and other crystals with few anions or none in our tests, it missed measured formation enthalpies by 0.05 eV per atom and volumes by 1.5% on average. Its competing phases and elements may have used any of our builds. Put on one zero, their energies agreed within 0.13 meV per atom in nine of ten, but about one magnetic run in fifty ended in another state."}, "notes": ["A learned potential took the relaxation's first steps, and DFT finished it. No distortion of lower symmetry was looked for, except any that an order of spins or orbitals brings, so the crystal may be unstable against one.", "The values with spin–orbit coupling rest on a further run, with no atom moved. All the others leave it out.", "The hull is built from a list of measured and predicted phases of these elements, in the same method. Most of those were relaxed by a learned potential and then loosely by DFT, which in a few left the potential's cell as it was.", "In our tests the cohesive energies of 22 transition metals missed by 0.4 eV per atom on average, and a compound carries its elements' errors in proportion.", "The states at the Fermi level are averaged over about 0.1 eV.", "A label such as Ag1 counts that element's sites, in the structure's order.", "The formation energy is relative to fcc Ag, α-Ga and grey Sn.", "Our list of phases has no other structure of this formula, so none was compared.", "r²SCAN puts grey tin, the reference for Sn, about 0.1 eV per atom too far below white tin, the metal (against the real difference in Mehl et al., arXiv:2010.07168). So a metal's formation energy can be about 0.1 eV too high for each Sn atom, as our fit to measured intermetallics also finds, with a wide scatter. That changes its energy above the hull only where elemental Sn is a competing phase."], "structure": {"cell": {"a": 12.979, "b": 3.325, "c": 5.712, "beta": 92.29}, "sites": [["Ag", "2a", 0, 0, 0], ["Ag", "2a", 0.3611, 0, 0.2691], ["Ga", "2a", 0.3628, 0, 0.7711], ["Ga", "2a", 0.7253, 0, 0.5357], ["Sn", "2a", 0.0327, 0, 0.5036], ["Sn", "2a", 0.6876, 0, 0.0345]], "relaxed_in": "r²SCAN", "before_relaxation": {"source": "a calculated one from the Alexandria database", "space_group": "Cm", "cell": {"a": 13.381, "b": 3.265, "c": 5.809, "beta": 92.12}, "sites": [["Ag", "2a", 0, 0, 0], ["Ag", "2a", 0.3595, 0, 0.2646], ["Ga", "2a", 0.3641, 0, 0.7653], ["Ga", "2a", 0.7258, 0, 0.5265], ["Sn", "2a", 0.0335, 0, 0.5011], ["Sn", "2a", 0.6865, 0, 0.023]]}}, "values": {"formation_energy_eV_per_atom": 0.106, "energy_above_hull_meV_per_atom": 112, "cohesive_energy_eV_per_atom": 2.88, "band_gap_eV": 0.0, "states_at_fermi_level_per_eV_per_atom": 0.33, "unenhanced_sommerfeld_coefficient_mJ_per_K2_per_mol_of_atoms": 0.78, "density_g_per_cm3": 7.99, "volume_Å3_per_atom": 20.52, "magnetic_order": "none", "formation_energy_with_spin_orbit_eV_per_atom": 0.108, "band_gap_with_spin_orbit_eV": 0.0, "states_at_fermi_level_with_spin_orbit_per_eV_per_atom": 0.33, "dimensions_of_bonding": 3, "is_polar": true, "nearest_neighbours_Å": {"Ag–Ga": 2.73, "Ga–Ga": 2.75, "Ag–Sn": 2.88, "Ga–Sn": 2.89}, "neighbours": {"Ag1": "2 Ga at 2.73 Å, 4 Sn (1 at 2.88, 1 at 2.89 and 2 at 2.95 Å) and 4 Ag (2 at 2.93 and 2 at 3.32 Å)", "Ag2": "4 Ga (1 at 2.85, 1 at 2.87 and 2 at 2.90 Å), 4 Ag (2 at 2.93 and 2 at 3.32 Å) and 4 Sn (2 at 3.05 and 2 at 3.06 Å) [cuboctahedron]", "Ga1": "4 Ag (2 at 2.73, 1 at 2.85 and 1 at 2.87 Å), 4 Ga (2 at 2.75 and 2 at 3.32 Å) and 4 Sn (2 at 3.20 and 2 at 3.24 Å) [distorted cuboctahedron]", "Ga2": "4 Ga (2 at 2.75 and 2 at 3.32 Å), 4 Sn (1 at 2.89, 1 at 2.91 and 2 at 3.00 Å) and 2 Ag at 2.90 Å", "Sn1": "4 Ag (1 at 2.88, 1 at 2.89 and 2 at 3.05 Å), 4 Ga (2 at 3.00 and 2 at 3.20 Å) and 2 Sn at 3.32 Å", "Sn2": "4 Ga (1 at 2.89, 1 at 2.91 and 2 at 3.24 Å), 4 Ag (2 at 2.95 and 2 at 3.06 Å) and 2 Sn at 3.32 Å"}, "lowest_mixture_of_other_formulas": [{"formula": "Ag3Ga", "space_group": "R3", "share_of_atoms": 0.444, "formation_energy_eV_per_atom": -0.014, "structure_is_by_analogy": true}, {"formula": "Sn", "share_of_atoms": 0.333}, {"formula": "Ga", "share_of_atoms": 0.222}], "energy_above_that_mixture_meV_per_atom": 112}, "notes_on_the_results": {"notes": ["No lower state came from starting with parallel spins."]}, "run_times": {"relaxation_and_ground_state": ["The learned potential PET-MAD, first guess at the structure, which DFT may not use (6 atoms): 9 s on 4 vCPUs (Intel Xeon).", "r²SCAN single point, 5 runs (6 atoms): from 12 s (270 k-points, light settings) to 30 s (756 k-points) on 4 vCPUs (AMD EPYC), summing to 99 s.", "r²SCAN relaxation, 2 runs (6 atoms): 18 s (360 k-points, 7 steps) and 26 s (756 k-points, 6 steps) on 16 vCPUs (AMD EPYC).", "r²SCAN single point with band energies (6 atoms, 360 k-points, bands at 477 k-points): 17 s on 16 vCPUs (AMD EPYC).", "r²SCAN single point with density of states (6 atoms, 162 k-points, 1,296-point k-mesh for the density of states): 12 s on 16 vCPUs (AMD EPYC).", "r²SCAN+SOC single point with density of states (6 atoms, 162 k-points, 1,296-point k-mesh for the density of states): 35 s on 16 vCPUs (AMD EPYC).", "Together these used 36 vCPU-minutes."]}}